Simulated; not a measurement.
{"formula": "K2Er2NpSe6", "space_group": "C2/m", "property": "effective masses", "method": {"name": "r²SCAN+rVV10 without spin–orbit coupling or phonons, as the bare bands' conductivity masses, averaged over each edge's carriers at 300 K", "program": "Our DFT code and BoltzTraP2 26.3.1 (and our DFT code for the ground state's spin–orbit coupling)"}, "notes": ["A carrier's mass is the harmonic mean over directions.", "The distance to the next band is the least at one k-point, among the states within 0.1 eV of the edge.", "The masses are averaged over magnetic domains.", "Real 4f levels, which are left out, can lie within the gap, and then take the place of a band edge.", "The moments are held in their order, which a real crystal may have lost at 300 K. Another order, even of nearly the same energy, can halve or double a heavy mass.", "Values are capped at 50 mₑ. A heavier mass is only rough, and the interpolation's noise can make it far too light.", "In reality an actinide's 5f bands are much changed by spin–orbit coupling and by correlation, which are left out, so the figures for any edge that is made of them are only a rough guide.", "The remaining notes are on the crystal's structure and ground state.", "Er is calculated as trivalent, with its 4f electrons held in the core, so their moment and levels are left out. Its PAW file is pslibrary's, regenerated with an added f projector that was set by agreement with VASP.", "A partly filled 5f shell has several states in r²SCAN, and a calculation can end in one that is up to 0.1 eV per atom above the lowest, with another gap and another ranking of the magnetic orders.", "The ground state's moments on neptunium are the spins alone, without the orbital moments that spin–orbit coupling brings. The real moments on neptunium, and their order, may be quite different, or they may vanish.", "r²SCAN puts the filled 5f levels of neptunium too high and the empty ones too low, so the real gap may be much wider than r²SCAN's.", "With spin–orbit coupling a gap in r²SCAN+rVV10 is usually too narrow, so it needn't be nearer the real one than the gap without.", "r²SCAN+rVV10 can choose the wrong magnetic order, or give one to a crystal that really has none."], "caution": "Some of these results are doubtful; see the notes after them.", "structure": {"cell": {"a": 7.103, "b": 12.312, "c": 8.036, "beta": 107.26}, "sites": [["K", "4g", 0, 0.1676, 0], ["Er", "4h", 0, 0.3334, 0.5], ["Np", "2c", 0, 0, 0.5], ["Se", "4i", 0.2647, 0, 0.2972], ["Se", "8j", 0.2344, 0.1662, 0.703]], "relaxed_in": "r²SCAN+rVV10", "starting_structure": "a calculated one from the Alexandria database"}, "values": {"electron_mass_mₑ": 6.1, "electron_masses_by_direction_mₑ": {"along a": 3.5, "along b": 5.0, "normal to the ab plane": "over 50"}, "electron_density_of_states_mass_mₑ": 7.1, "effective_density_of_conduction_states_at_300_K_per_cm3": 4.7e+20, "distance_to_the_next_conduction_band_of_its_spin_eV": 0.0, "hole_mass_mₑ": 5.1, "hole_masses_by_direction_mₑ": {"along b": 2.4, "along a": 6.0, "normal to the ab plane": "over 50"}, "hole_density_of_states_mass_mₑ": 8.2, "effective_density_of_valence_states_at_300_K_per_cm3": 5.9e+20, "distance_to_the_next_valence_band_of_its_spin_eV": 0.03}, "ground_state": {"method": "r²SCAN+rVV10", "program": "Our DFT code, and our DFT code for spin–orbit coupling", "energy_above_hull_meV_per_atom": 20, "magnetic_order_without_4f_moments": "antiferromagnetic"}, "notes_on_the_results": {"notes": ["Electrons: 3.50 mₑ along a, 4.97 along b and 280 normal to the ab plane, with a harmonic mean of 6.12. Their density-of-states mass, with all bands and valleys, is 7.08 mₑ. At the edge's own wavevector, the next band of its spin lies 0.05 eV higher. Among the states within 0.1 eV of the edge, that vertical distance falls to zero.", "Holes: 2.42 mₑ along b, 6.01 along a and 260 normal to the ab plane, with a harmonic mean of 5.15. Their density-of-states mass, with all bands and valleys, is 8.20 mₑ. At the edge's own wavevector, the next band of its spin lies 0.08 eV lower. Among the states within 0.1 eV of the edge, that vertical distance falls to about 0.03 eV.", "HSE06 puts a band edge in another valley, so the masses may differ from these.", "The magnetic cell is twice as large as the crystal's primitive cell. That folds the bands, so the next band can be the same one, brought from another wavevector.", "A check of the slopes at some points suggests that the interpolation makes the electrons about 11% too heavy.", "The remaining notes are on the crystal's structure and ground state.", "The spins lie 7.1 Å or more apart and hardly couple, so they would be paramagnetic at all but the lowest temperatures.", "The earlier builds can't add it with PAW files that hold 4f electrons in the core. The runs started from the ground state's moments, but not from its filling of the f orbitals, and may have ended in another. The two runs' gaps are 1.36 eV with the coupling and 1.53 eV without it, and the gap that is given adds that change to the ground state's own. The run with the coupling was started afresh, and also from the state without it. The starts ended within 0.1 meV per atom of each other, and the first is given."], "on_the_method": {"known_error": "We have no test on magnets or on bands as narrow as its electrons' and holes', whose masses depend strongly on the functional, and whose real carriers often hop as small polarons."}}, "run_times": {"this_property": ["Our DFT code, r²SCAN+rVV10 single point with band energies, 5 runs (22 atoms, 72 k-points, spin-polarised): from 5.1 min (bands at 164 k-points) to 24 min (bands at 320 k-points) on 16 vCPUs, summing to 68 min.", "BoltzTraP2, band interpolation and Boltzmann transport (22 atoms, 20 bands, 469 irreducible k-points): 7 s on 4 vCPUs (AMD EPYC).", "Together these used 18 vCPU-hours."]}}